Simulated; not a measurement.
{"material": "amorphous Al₂Zr₂O₇ on monolayer WSe₂", "family": "amorphous insulators on monolayer channels", "design": {"channel": "WSe2", "host": "Al", "guest": "Zr", "share": 0.5, "nitrogen": 0}, "what": "one cell of amorphous Al₂Zr₂O₇", "formula": "Al20Zr20O70", "method": "Quenched from the melt with the learned potential PET-MAD, which also gave the vibrations, and relaxed with its cell in r²SCAN (our DFT code). The gap with vibrations is from one snapshot, so its difference from the gap at rest is noisy. A gap is at Γ. It passes over one filled level for every 20 anions, and up to as many empty ones that are spread over fewer than ten atoms. The optical permittivity is from r²SCAN in VASP.", "check_against_measurements": {"summary": "This method failed its check, against 20 barriers for holes by photoemission on MoS₂ and WS₂ of one or more layers. A change of insulator was 1.31 eV off (root mean square), where 0.5 was allowed and predicting no change gives 1.28. The values were 1.0 eV off, and the worst, one each of TiO₂ and ZnO, 2.5 eV. Three changes of channel on silica were 0.95 eV off, against 0.57. Six conduction edges by internal photoemission were from 0.4 eV too low to 1.4 eV too high. These figures are from before hydrogen was tethered to the anions in the melt. The channel's gap, which the barrier for electrons subtracts, is unchecked, as are the density, the permittivity and the bonds.", "properties": {}}, "caveats": ["By our own rule, a cell is partly crystallised if its cations' strongest Bragg peak is over half a perfect crystal's. Glassy ones have 0.15 to 0.4 of it, and some lie between.", "The hybrid's gaps of these glasses can miss those of real films by about 2 eV either way. Silica's is 9.9 eV against a measured 8.9 (Afanas'ev and Stesmans, 2000)."], "quench_ps": 13.8, "partly_crystallised": false, "density_g_cm3": 4.163, "optical_permittivity_zz": 3.612, "gap_ev": {"r2scan": 4.289, "hse06": 5.397, "dielectric_dependent_pbe0": 6.432, "dielectric_dependent_pbe0_with_vibrations": 6.306}, "cations": {"Al": {"anions_around": 4.35, "median_bond_angstrom": 1.788}, "Zr": {"anions_around": 6.25, "median_bond_angstrom": 2.123}}, "largest_force_left_ev_angstrom": 0.035, "structure_from_learned_potential": {"lattice_angstrom": [[11.213, 0.0, 0.0], [0.0, 11.213, 0.0], [0.0, 0.0, 11.213]], "sites_fractional": [["O", 0.8778, 0.0915, 0.8315], ["Zr", 0.0266, 0.0406, 0.7523], ["O", 0.7845, 0.2361, 0.6515], ["O", 0.5164, 0.6219, 0.8294], ["O", 0.3566, 0.3633, 0.0039], ["Zr", 0.2522, 0.2144, 0.946], ["Zr", 0.8086, 0.0256, 0.9975], ["Zr", 0.1825, 0.2918, 0.2304], ["Zr", 0.7287, 0.2228, 0.8206], ["O", 0.1342, 0.1775, 0.6408], ["Al", 0.4972, 0.159, 0.722], ["O", 0.0881, 0.7477, 0.4835], ["O", 0.8674, 0.6882, 0.1335], ["O", 0.2408, 0.704, 0.1647], ["O", 0.6542, 0.6209, 0.2502], ["O", 0.2867, 0.8549, 0.4939], ["Al", 0.8474, 0.1401, 0.5421], ["O", 0.7917, 0.3898, 0.2285], ["O", 0.0018, 0.3123, 0.2526], ["O", 0.3087, 0.6843, 0.9248], ["Al", 0.7722, 0.7576, 0.0146], ["Al", 0.3912, 0.731, 0.7962], ["Al", 0.4836, 0.2394, 0.2833], ["O", 0.4292, 0.7235, 0.3052], ["O", 0.4666, 0.5851, 0.1064], ["O", 0.2942, 0.6003, 0.4968], ["O", 0.9536, 0.0383, 0.5914], ["Al", 0.5773, 0.0706, 0.4937], ["O", 0.1491, 0.0661, 0.9025], ["O", 0.5834, 0.9102, 0.4469], ["Zr", 0.3033, 0.4334, 0.4365], ["Al", 0.9599, 0.8162, 0.1399], ["O", 0.1425, 0.3495, 0.4223], ["O", 0.4842, 0.8624, 0.1574], ["O", 0.1257, 0.0984, 0.3954], ["Zr", 0.7052, 0.0057, 0.2663], ["O", 0.7702, 0.8298, 0.3436], ["Al", 0.7793, 0.489, 0.9326], ["O", 0.6205, 0.6893, 0.4913], ["O", 0.502, 0.0178, 0.6298], ["Al", 0.9582, 0.6613, 0.4895], ["O", 0.9384, 0.2556, 0.4815], ["O", 0.3489, 0.1768, 0.77], ["O", 0.5402, 0.3737, 0.3593], ["Zr", 0.1416, 0.9245, 0.3909], ["Al", 0.3321, 0.8267, 0.1887], ["Al", 0.0898, 0.2122, 0.4939], ["Al", 0.2223, 0.7238, 0.5638], ["O", 0.7456, 0.4049, 0.8073], ["O", 0.6216, 0.7328, 0.0441], ["O", 0.6376, 0.0164, 0.081], ["Zr", 0.598, 0.6145, 0.6576], ["O", 0.4214, 0.1336, 0.9948], ["Al", 0.6036, 0.3545, 0.5059], ["Zr", 0.9096, 0.411, 0.3794], ["O", 0.9673, 0.5083, 0.5357], ["O", 0.8997, 0.4163, 0.9983], ["O", 0.2434, 0.4585, 0.2291], ["O", 0.6884, 0.8331, 0.6732], ["O", 0.0547, 0.8329, 0.0156], ["O", 0.7551, 0.3971, 0.4772], ["O", 0.8975, 0.6043, 0.3535], ["O", 0.9712, 0.0887, 0.0648], ["Zr", 0.2806, 0.5625, 0.0792], ["Al", 0.7203, 0.8177, 0.5031], ["O", 0.5424, 0.2907, 0.1437], ["O", 0.1963, 0.3422, 0.8212], ["O", 0.9747, 0.3656, 0.7519], ["O", 0.8072, 0.1292, 0.2186], ["O", 0.5528, 0.2706, 0.8445], ["Zr", 0.631, 0.4437, 0.2032], ["O", 0.3187, 0.3513, 0.5834], ["Al", 0.7937, 0.6887, 0.2755], ["Zr", 0.1284, 0.7279, 0.8744], ["O", 0.7764, 0.5924, 0.6788], ["O", 0.0158, 0.8609, 0.7719], ["Zr", 0.9096, 0.2596, 0.1069], ["O", 0.5555, 0.2172, 0.5703], ["O", 0.0985, 0.3103, 0.0339], ["O", 0.8197, 0.8934, 0.1221], ["O", 0.8649, 0.7658, 0.5602], ["Zr", 0.8588, 0.7507, 0.7533], ["O", 0.2368, 0.739, 0.7212], ["O", 0.1252, 0.5706, 0.9821], ["Al", 0.5585, 0.6039, 0.9761], ["O", 0.0368, 0.8982, 0.2438], ["Zr", 0.4573, 0.7851, 0.4675], ["O", 0.3018, 0.9145, 0.0421], ["O", 0.7371, 0.0664, 0.4628], ["O", 0.7674, 0.2118, 0.9963], ["O", 0.7985, 0.8642, 0.8976], ["O", 0.6478, 0.4783, 0.0189], ["Zr", 0.4788, 0.9645, 0.0033], ["Al", 0.49, 0.2791, 0.9922], ["Zr", 0.8472, 0.4225, 0.6504], ["Al", 0.2503, 0.2689, 0.6928], ["O", 0.0009, 0.6276, 0.7975], ["Al", 0.578, 0.927, 0.7349], ["O", 0.2211, 0.1484, 0.1251], ["O", 0.5498, 0.4623, 0.6003], ["O", 0.4748, 0.8688, 0.8434], ["O", 0.7875, 0.642, 0.9049], ["O", 0.3372, 0.2641, 0.3232], ["Zr", 0.1437, 0.9904, 0.0893], ["Al", 0.5367, 0.7119, 0.1856], ["O", 0.2573, 0.9401, 0.2628], ["O", 0.551, 0.1097, 0.3344], ["Zr", 0.0539, 0.4301, 0.8948], ["O", 0.6205, 0.0619, 0.8119], ["O", 0.4541, 0.737, 0.6458]]}, "structure_after_r2scan": {"lattice_angstrom": [[11.5, 0.07, 0.114], [0.07, 10.867, 0.069], [0.114, 0.069, 11.122]], "sites_fractional": [["O", 0.8759, 0.0886, 0.8228], ["Zr", 0.0343, 0.0434, 0.7584], ["O", 0.7761, 0.2303, 0.6464], ["O", 0.5219, 0.625, 0.8308], ["O", 0.3484, 0.37, 0.0011], ["Zr", 0.2425, 0.2201, 0.9424], ["Zr", 0.8212, 0.0297, 0.0021], ["Zr", 0.1884, 0.2554, 0.2697], ["Zr", 0.7253, 0.2197, 0.8202], ["O", 0.1455, 0.1686, 0.6466], ["Al", 0.4961, 0.1916, 0.7334], ["O", 0.0885, 0.7457, 0.4886], ["O", 0.8596, 0.6805, 0.1347], ["O", 0.2424, 0.6916, 0.1744], ["O", 0.6498, 0.6246, 0.2594], ["O", 0.2801, 0.8583, 0.4934], ["Al", 0.8458, 0.1285, 0.5463], ["O", 0.7955, 0.3924, 0.218], ["O", 0.0114, 0.3207, 0.2469], ["O", 0.3113, 0.6752, 0.9265], ["Al", 0.769, 0.7571, 0.0172], ["Al", 0.3904, 0.7265, 0.7949], ["Al", 0.4889, 0.2468, 0.2914], ["O", 0.4271, 0.7317, 0.3177], ["O", 0.4658, 0.5837, 0.1126], ["O", 0.2766, 0.5882, 0.5054], ["O", 0.9765, 0.0514, 0.5788], ["Al", 0.582, 0.0728, 0.4876], ["O", 0.1524, 0.0611, 0.8972], ["O", 0.5541, 0.9505, 0.3758], ["Zr", 0.3061, 0.4307, 0.4367], ["Al", 0.9553, 0.8078, 0.1429], ["O", 0.1522, 0.3307, 0.4455], ["O", 0.472, 0.8604, 0.1523], ["O", 0.1201, 0.1039, 0.385], ["Zr", 0.6966, 0.0048, 0.25], ["O", 0.7686, 0.8415, 0.3444], ["Al", 0.7766, 0.487, 0.9316], ["O", 0.6264, 0.7346, 0.4979], ["O", 0.5075, 0.9739, 0.5938], ["Al", 0.958, 0.6627, 0.4907], ["O", 0.9292, 0.2531, 0.4774], ["O", 0.3507, 0.1784, 0.7727], ["O", 0.5193, 0.3932, 0.3648], ["Zr", 0.1341, 0.9183, 0.3934], ["Al", 0.3291, 0.8175, 0.1989], ["Al", 0.0735, 0.1945, 0.5096], ["Al", 0.2227, 0.7235, 0.5672], ["O", 0.7454, 0.4029, 0.8053], ["O", 0.6207, 0.736, 0.0484], ["O", 0.6342, 0.0159, 0.074], ["Zr", 0.6078, 0.6316, 0.6586], ["O", 0.4128, 0.1361, 0.0015], ["Al", 0.5993, 0.3555, 0.502], ["Zr", 0.904, 0.4111, 0.3694], ["O", 0.9627, 0.5027, 0.5286], ["O", 0.9015, 0.4262, 0.9919], ["O", 0.2537, 0.4307, 0.2412], ["O", 0.6939, 0.8321, 0.6918], ["O", 0.0529, 0.8242, 0.0195], ["O", 0.7477, 0.3941, 0.4615], ["O", 0.8923, 0.613, 0.3558], ["O", 0.9772, 0.0806, 0.0603], ["Zr", 0.2804, 0.5453, 0.0849], ["Al", 0.7426, 0.8459, 0.5112], ["O", 0.536, 0.2979, 0.1461], ["O", 0.1972, 0.351, 0.8075], ["O", 0.9667, 0.3562, 0.7393], ["O", 0.8107, 0.1258, 0.2056], ["O", 0.5513, 0.2847, 0.8555], ["Zr", 0.6348, 0.4447, 0.2063], ["O", 0.3452, 0.3437, 0.5826], ["Al", 0.7858, 0.6944, 0.2799], ["Zr", 0.1356, 0.7213, 0.8813], ["O", 0.7847, 0.5963, 0.6732], ["O", 0.0202, 0.8619, 0.7717], ["Zr", 0.9217, 0.2677, 0.1006], ["O", 0.5535, 0.2139, 0.5787], ["O", 0.0802, 0.2963, 1.0], ["O", 0.8165, 0.8897, 0.1252], ["O", 0.8751, 0.7794, 0.5641], ["Zr", 0.8642, 0.7531, 0.759], ["O", 0.239, 0.7395, 0.7249], ["O", 0.1322, 0.5589, 0.9847], ["Al", 0.556, 0.6071, 0.9802], ["O", 0.0317, 0.884, 0.2501], ["Zr", 0.4628, 0.8224, 0.4719], ["O", 0.297, 0.909, 0.0373], ["O", 0.7375, 0.0211, 0.5052], ["O", 0.7771, 0.2173, 0.9904], ["O", 0.8095, 0.8669, 0.903], ["O", 0.6497, 0.4813, 0.0229], ["Zr", 0.4717, 0.9631, 0.0008], ["Al", 0.4791, 0.2835, 0.9989], ["Zr", 0.84, 0.4179, 0.64], ["Al", 0.2567, 0.2691, 0.6843], ["O", 0.0075, 0.6226, 0.8016], ["Al", 0.5717, 0.9261, 0.7284], ["O", 0.2061, 0.1505, 0.1216], ["O", 0.5749, 0.4701, 0.605], ["O", 0.4693, 0.8705, 0.8396], ["O", 0.7851, 0.6437, 0.9016], ["O", 0.3485, 0.2241, 0.3341], ["Zr", 0.1437, 0.9805, 0.0895], ["Al", 0.5311, 0.7123, 0.1941], ["O", 0.2456, 0.9372, 0.2595], ["O", 0.6058, 0.164, 0.3498], ["Zr", 0.0476, 0.4342, 0.8746], ["O", 0.6005, 0.0731, 0.7892], ["O", 0.4502, 0.7327, 0.6421]]}, "run_times": ["r²SCAN and HSE06 on the channel in our DFT code, 2 runs (3 to 12 atoms): 24 to 45 s each on 16 vCPUs (AMD EPYC, Intel Xeon).", "melt, quench and vibrations of the glass with PET-MAD, 6 runs (110 atoms): 1,083 to 4,447 s each on 4 vCPUs (AMD EPYC, Intel Xeon).", "r²SCAN relaxation of the glass in our DFT code, 6 runs (110 atoms): 102 to 348 s each on 16 vCPUs (AMD EPYC, Intel Xeon).", "levels of the glass in our DFT code, once with HSE06 and twice with dielectric-dependent PBE0, 6 runs (110 atoms): 188 to 1,112 s each on 16 vCPUs (AMD EPYC, Intel Xeon).", "melt and quench of the film with PET-MAD, 16 runs (144 atoms): 2,240 to 4,421 s each on 4 vCPUs (AMD EPYC).", "relaxation of the sheet on the film with PET-MAD and D3, 16 runs (180 atoms): 433 to 781 s each on 4 vCPUs (AMD EPYC).", "r²SCAN+rVV10 relaxation of the stack in our DFT code, 16 runs (180 atoms): 71 to 317 s each on 16 vCPUs (AMD EPYC, Intel Xeon)."]}